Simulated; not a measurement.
{"formula": "CdAlBiTe", "space_group": "R3m", "property": "Bader charges", "method": {"name": "r²SCAN+rVV10, with Bader's analysis of the density", "program": "our DFT code", "known_error": "In our tests on over 100 crystals, our DFT code's and VASP's mean charges of an element differed by 0.01 e in the median, and by about 0.3 e at most, in perchlorates, where our DFT code's match a calculation with all the electrons."}, "notes": ["A Bader charge is not an oxidation state: in a salt it's usually smaller, and in an alloy it also counts how the atoms share the space.", "Our own script averages the atoms' charges, and gives any maximum of the density on a bond between two like atoms of a non-metal or metalloid to those atoms.", "The values leave out spin–orbit coupling.", "The remaining notes are on the crystal's structure and ground state.", "Without spin–orbit coupling, the gap in r²SCAN+rVV10 of a compound of Pb, Bi or Po can be far wider than the real one, as it is in PbTe and Bi₂Te₃.", "With spin–orbit coupling a gap in r²SCAN+rVV10 is usually too narrow, so it needn't be nearer the real one than the gap without."], "structure": {"cell": {"a": 4.522, "c": 22.387}, "sites": [["Cd", "3a", 0, 0, 0], ["Al", "3a", 0, 0, 0.4989], ["Bi", "3a", 0, 0, 0.1271], ["Te", "3a", 0, 0, 0.6175]], "relaxed_in": "r²SCAN+rVV10", "starting_structure": "a calculated one, made by putting other elements into a structure from the Materials Project or the Crystallography Open Database and relaxing it with the learned potential PET-OMat"}, "values": {"mean_charges_e": {"Cd": 0.51, "Al": 1.66, "Bi": -1.29, "Te": -0.87}, "mean_basin_volumes_Å3": {"Cd": 25.4, "Al": 12.2, "Bi": 50.1, "Te": 44.3}}, "ground_state": {"method": "r²SCAN+rVV10", "program": "our DFT code", "energy_above_hull_meV_per_atom": 13, "magnetic_order": "none"}, "run_times": {"this_property": ["Our DFT code, r²SCAN+rVV10 single point with Bader charges (4 atoms, 256 k-points): 7 s on 4 vCPUs (AMD EPYC)."]}}